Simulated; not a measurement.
{"formula": "C9H18Cl4N3O2P3", "space_group": "P-1", "property": "relaxed structure and formation energy", "method": {"name": "r²SCAN+rVV10", "program": "dft", "known_error": "On molecular and organic crystals with hydrogen in our tests, none with a Hubbard U, it put 14 formation energies 0.1 eV per atom below their measured enthalpies, and made volumes 5% too small, on average. Its competing phases and elements may have used any of our builds. Put on one zero, their energies agreed within 0.13 meV per atom in nine of ten, but about one magnetic run in fifty ended in another state."}, "notes": ["The hull is built from a list of measured and predicted phases of these elements, in the same method. Most of those were relaxed by a learned potential and then loosely by DFT, which in a few left the potential's cell as it was.", "The formation energy leaves out zero-point energy, which matters with so much hydrogen.", "The cohesive energy is relative to free atoms, and not to free molecules.", "An organic compound can lie far above the hull and still keep, since its bonds change only over high barriers.", "The groups are judged by their atoms' distances, and leave out bonds to metals.", "A label such as C1 counts that element's sites, in the structure's order.", "The formation energy is relative to graphite, H₂ molecules, black P (measured enthalpies usually start from red P or else from white P, which lies higher), O₂ molecules, N₂ molecules and Cl₂ molecules.", "Our list of phases has no other structure of this formula, so none was compared.", "In a crystal of molecules, the gap in r²SCAN+rVV10 was typically 35 to 45% narrower than by G₀W₀ in our tests."], "structure": {"cell": {"a": 8.123, "b": 8.941, "c": 12.673, "alpha": 83.34, "beta": 84.74, "gamma": 71.04}, "sites": [["C", "2i", 0.0796, 0.0998, 0.2235], ["C", "2i", 0.0892, 0.0512, 0.1101], ["C", "2i", 0.1084, 0.8084, 0.7425], ["C", "2i", 0.151, 0.3614, 0.1552], ["C", "2i", 0.1638, 0.9554, 0.3009], ["C", "2i", 0.188, 0.2116, 0.2322], ["C", "2i", 0.2674, 0.5828, 0.0731], ["C", "2i", 0.274, 0.9771, 0.0637], ["C", "2i", 0.2996, 0.432, 0.1485], ["H", "2i", 0.02, 0.1557, 0.0585], ["H", "2i", 0.0162, 0.9676, 0.111], ["H", "2i", 0.0303, 0.4509, 0.1799], ["H", "2i", 0.1177, 0.7814, 0.6599], ["H", "2i", 0.1531, 0.6975, 0.7932], ["H", "2i", 0.1366, 0.9852, 0.3833], ["H", "2i", 0.1331, 0.3352, 0.0755], ["H", "2i", 0.1547, 0.6773, 0.1021], ["H", "2i", 0.1717, 0.2449, 0.3141], ["H", "2i", 0.2422, 0.5624, -0.0065], ["H", "2i", 0.2723, 0.9431, 0.9839], ["H", "2i", 0.3042, 0.9155, 0.2847], ["H", "2i", 0.3187, 0.4574, 0.2283], ["H", "2i", 0.3254, 0.1418, 0.2207], ["H", "2i", 0.3504, 0.0585, 0.0579], ["H", "2i", 0.3433, 0.8703, 0.1124], ["H", "2i", 0.3797, 0.6255, 0.0652], ["H", "2i", 0.4213, 0.3426, 0.1233], ["P", "2i", 0.022, 0.23, 0.6269], ["P", "2i", 0.2939, 0.2654, 0.7215], ["P", "2i", 0.3032, 0.9828, 0.6574], ["O", "2i", 0.1098, 0.8176, 0.2879], ["O", "2i", 0.2331, 0.8907, 0.7556], ["N", "2i", 0.1048, 0.3411, 0.6791], ["N", "2i", 0.1543, 0.0761, 0.5783], ["N", "2i", 0.4004, 0.0861, 0.7058], ["Cl", "2i", 0.1249, 0.6355, 0.4888], ["Cl", "2i", 0.2793, 0.2983, 0.8775], ["Cl", "2i", 0.4422, 0.4017, 0.662], ["Cl", "2i", 0.4789, 0.8154, 0.5774]], "relaxed_in": "r²SCAN+rVV10", "before_relaxation": {"source": "a measured one from the Crystallography Open Database", "space_group": "P-1", "cell": {"a": 8.201, "b": 9.067, "c": 12.813, "alpha": 83.34, "beta": 84.01, "gamma": 72.53}, "sites": [["C", "2i", 0.088, 0.0936, 0.2231], ["C", "2i", 0.0963, 0.0467, 0.1102], ["C", "2i", 0.0969, 0.8189, 0.7417], ["C", "2i", 0.1594, 0.3543, 0.157], ["C", "2i", 0.1688, 0.9523, 0.2994], ["C", "2i", 0.1963, 0.2054, 0.2313], ["C", "2i", 0.2675, 0.5809, 0.0782], ["C", "2i", 0.2772, 0.9822, 0.0593], ["C", "2i", 0.2996, 0.4334, 0.1526], ["H", "2i", 0.0347, 0.1388, 0.0653], ["H", "2i", 0.035, 0.9675, 0.1118], ["H", "2i", 0.0488, 0.4267, 0.181], ["H", "2i", 0.1025, 0.8011, 0.6664], ["H", "2i", 0.1294, 0.7162, 0.7826], ["H", "2i", 0.1399, 0.9816, 0.3726], ["H", "2i", 0.1486, 0.3291, 0.0853], ["H", "2i", 0.1632, 0.6577, 0.1037], ["H", "2i", 0.1795, 0.235, 0.3045], ["H", "2i", 0.2534, 0.5572, 0.0075], ["H", "2i", 0.2705, 0.953, 0.9889], ["H", "2i", 0.295, 0.9235, 0.2863], ["H", "2i", 0.3093, 0.459, 0.2242], ["H", "2i", 0.3187, 0.1473, 0.2186], ["H", "2i", 0.3374, 0.0616, 0.0535], ["H", "2i", 0.3397, 0.8906, 0.1028], ["H", "2i", 0.3652, 0.6227, 0.0754], ["H", "2i", 0.4103, 0.3599, 0.1297], ["P", "2i", 0.0223, 0.2293, 0.6265], ["P", "2i", 0.2906, 0.2709, 0.7166], ["P", "2i", 0.2954, 0.9907, 0.6583], ["O", "2i", 0.1105, 0.8163, 0.2887], ["O", "2i", 0.2216, 0.9013, 0.7554], ["N", "2i", 0.1045, 0.3408, 0.6771], ["N", "2i", 0.1521, 0.0788, 0.5792], ["N", "2i", 0.3918, 0.0944, 0.7052], ["Cl", "2i", 0.1162, 0.6438, 0.4888], ["Cl", "2i", 0.2804, 0.3134, 0.8676], ["Cl", "2i", 0.4387, 0.402, 0.6496], ["Cl", "2i", 0.4677, 0.827, 0.581]]}}, "values": {"formation_energy_eV_per_atom": -0.407, "energy_above_hull_meV_per_atom": 165, "cohesive_energy_eV_per_atom": 4.19, "band_gap_eV": 4.8, "gap_is_direct": true, "least_direct_gap_eV": 4.8, "density_g_per_cm3": 1.67, "volume_Å3_per_atom": 11.07, "magnetic_order": "none", "covalent_groups_of_non_metals_per_formula_unit": {"C9H18Cl4N3O2P3": 1}, "dimensions_of_bonding": 0, "is_polar": false, "nearest_neighbours_Å": {"C–H": 1.09, "C–O": 1.46, "C–C": 1.52, "P–O": 1.57, "P–N": 1.58, "P–Cl": 2.0}, "neighbours": {"C1": "4 C (2 at 1.53, 1 at 1.54 and 1 at 1.55 Å)", "C2, C4, C6 and C9": "2 H at 1.09 to 1.10 Å (106° apart) and 2 C at 1.52 to 1.55 Å (C–C–C 111 to 117°)", "C3 and C5": "2 H at 1.09 Å (108 to 109° apart), 1 O at 1.46 to 1.47 Å and 1 C at 1.53 Å (O–C–C 113 to 114°)", "C7 and C8": "3 H at 1.09 Å and 1 C at 1.52 Å", "H1, H2, H3, H4, H5, H6, H7, H8, H9, H10, H11, H12, H13, H14, H15, H16, H17 and H18": "1 C at 1.09 to 1.10 Å", "P1 and P3": "1 O at 1.57 to 1.58 Å, 2 N at 1.59 to 1.60 Å and 1 Cl at 2.00 Å", "P2": "2 N at 1.58 Å (120° apart) and 2 Cl at 2.02 Å", "O1 and O2": "1 C at 1.46 to 1.47 Å and 1 P at 1.57 to 1.58 Å (C–O–P 119 to 121°)", "N1, N2 and N3": "2 P at 1.58 to 1.60 Å (111 to 118° apart)", "Cl1, Cl2, Cl3 and Cl4": "1 P at 2.00 to 2.02 Å"}, "lowest_mixture_of_other_formulas": [{"formula": "NH4Cl", "space_group": "P-43m", "share_of_atoms": 0.462, "formation_energy_eV_per_atom": -0.706, "structure_is_from": "the Materials Project"}, {"formula": "C4H12PCl", "space_group": "P6_3mc", "share_of_atoms": 0.205, "formation_energy_eV_per_atom": -0.318, "structure_is_by_analogy": true}, {"formula": "C", "share_of_atoms": 0.185}, {"formula": "HPO3", "space_group": "Pbcm", "share_of_atoms": 0.086, "formation_energy_eV_per_atom": -1.918, "structure_is_from": "our own calculations"}, {"formula": "P", "share_of_atoms": 0.044}, {"formula": "PCl3", "space_group": "P2_12_12_1", "share_of_atoms": 0.019, "formation_energy_eV_per_atom": -0.875, "structure_is_by_analogy": true}], "energy_above_that_mixture_meV_per_atom": 165}, "measured": ["Measured at 120 K: a = 8.201 Å, b = 9.067 Å, c = 12.813 Å, α = 83.34°, β = 84.01° and γ = 72.53° (Crystal Structure Report Archive 318, 2007; COD 1519807). The relaxed volume is 4.1% smaller. In the measured cell, the relaxed fractional coordinates put every atom but H within 0.18 Å of its measured place, and every H within 0.26 Å. A measured place of H is often rough, above all where it was found with X-rays, which hardly see H and put it too near the atom that it is bonded to."], "notes_on_the_results": {"notes": ["DFT reaches this structure both by itself and after a learned potential has taken the relaxation's first steps. No distortion of lower symmetry was looked for, except any that an order of spins or orbitals brings, so the crystal may be unstable against one.", "Through their 1 O, 2 N and 1 Cl, P1 and P3 each share corners with 2 P (P–N–P 111 to 118°). Through its 2 N and 2 Cl, P2 shares corners with 2 P (P–N–P 118°). That count leaves out C.", "The strongest bonds, judged by their lengths, form separate C₉H₁₈P₃O₂N₃Cl₄ groups, and the shortest contact between those is H–H at 2.25 Å. Between atoms other than H it is N–Cl at 3.39 Å.", "No moments survive from a start with parallel spins.", "The band gap is direct, at a point near k = (0.09, 0.04, −0.12). The valence bands are as high at a point near k = (0.13, 0.13, −0.42), to within 0.01 eV. Here k is in the reciprocal axes of the conventional cell."]}, "run_times": {"relaxation_and_ground_state": ["The learned potential PET-MAD, first guess at the structure, which DFT may not use (78 atoms): 65 s on 4 vCPUs (AMD EPYC).", "r²SCAN+rVV10 single point, 2 runs (78 atoms, 12 k-points, spin-polarised): 31 to 32 s each on 16 vCPUs (Intel Xeon).", "r²SCAN+rVV10 relaxation, 4 runs (78 atoms): from 42 s (8 k-points, 9 steps) to 88 s (12 k-points, 14 steps) on 16 vCPUs (Intel Xeon), summing to 4.5 min.", "r²SCAN+rVV10 single point with band energies, 3 runs (78 atoms, 12 k-points): from 29 s (bands at 15 k-points) to 44 s (bands at 95 k-points) on 16 vCPUs, summing to 1.8 min.", "Together these used 2.0 vCPU-hours."]}}